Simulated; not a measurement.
{"formula": "TiAu4", "space_group": "I4/m", "property": "electric field gradients and quadrupole couplings", "method": {"name": "r²SCAN", "program": "dft", "known_error": "These runs use the DFT code's usual PAW data, as the ground state did."}, "notes": ["The gradients are for atoms at rest. Vzz is the tensor's principal value of largest size. A coupling is the size of eQVzz/h, for the isotope's tabulated quadrupole moment Q (Stone, IAEA, INDC(NDS)-0833, 2021).", "Spin–orbit coupling is left out, which can move the gradients at and beside Au. In our tests it moved some heavy elements' by next to nothing, and Bi's in Bi₂Se₃ by over half.", "The gradients are those of the magnetic state, whose order, uneven filling of the orbitals or slight distortion can give a site a gradient or an asymmetry that the structure's symmetry forbids. Where it makes a site's atoms differ, the largest is given. An NQR line leaves out the hyperfine field of that order, which would split it."], "caution": "Some of these results are doubtful; see the notes after them.", "structure": {"cell": {"a": 6.511, "c": 4.008}, "sites": [["Ti", "2a", 0, 0, 0], ["Au", "8h", 0.2061, 0.3949, 0]], "relaxed_in": "r²SCAN", "starting_structure": "a calculated one from the Materials Project"}, "values": {"sites": {"Ti": {"Vzz_1e21_V_per_m2": -0.79, "asymmetry": 0.0, "isotope": "49Ti", "quadrupole_coupling_size_MHz": 4.72, "highest_NQR_line_MHz": 1.01}, "Au": {"Vzz_1e21_V_per_m2": -5.31, "asymmetry": 0.18, "Vzz_axis": "at right angles to c", "isotope": "197Au", "quadrupole_coupling_size_MHz": 70.2, "highest_NQR_line_MHz": 35.3}}}, "ground_state": {"method": "r²SCAN", "program": "dft", "energy_above_hull_meV_per_atom": 0, "magnetic_order": "antiferromagnetic"}, "notes_on_the_results": {"notes": ["By Löwdin's projections in the DFT code, Au's d orbitals hold 9.68 electrons, and dxy + dx²−y² − (dxz + dyz)/2 − dz² is −0.03, with z along the axis of Vzz. These counts move charge from anions to cations, so they compare only between sites with like neighbours, and to about 0.03 electron. A positive imbalance makes Vzz more positive, but uneven p orbitals, which aren't counted, often outweigh it.", "The gradient at Au is less sure than the known error says. Those of linear gold(I) were 11 to 38% too small, and those of square-planar gold(III) up to 1.9 mm/s off, most of all where the measured one is near zero.", "At Ti, a coarser mesh of k-points may change the gradient by up to a quarter, or by 0.04 × 10²¹ V/m² where it is small.", "The remaining notes are on the crystal's structure and ground state.", "Learned potentials relaxed some other structures of this formula and put them higher, and DFT didn't calculate them, so one may still be lower.", "Only some starts reach its moments, and DFT often gives such a metal moments that the real one lacks, so this one's may not be real."]}, "run_times": {"this_property": ["r²SCAN single point with electric field gradients (10 atoms, 2,268 k-points, spin-polarised): 1.9 min on 16 vCPUs (Intel Xeon).", "r²SCAN single point with electric field gradients on a coarser k-mesh as a check (10 atoms, 1,078 k-points, spin-polarised): 22 s on 16 vCPUs (Intel Xeon).", "r²SCAN single point (10 atoms, 648 k-points, spin-polarised): 14 s on 16 vCPUs (AMD EPYC).", "Together these used 40 vCPU-minutes."]}}